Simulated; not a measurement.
{"formula": "V12NiSn3", "space_group": "Pmmm", "property": "relaxed structure and formation energy", "method": {"name": "r²SCAN", "program": "dft", "known_error": "On magnetic metals in our tests, it missed measured formation enthalpies by 0.08 eV per atom and volumes by 2% on average. Its competing phases and elements may have used any of our builds. Put on one zero, their energies agreed within 0.13 meV per atom in nine of ten, but about one magnetic run in fifty ended in another state."}, "notes": ["A learned potential took the relaxation's first steps, and DFT finished it. No distortion of lower symmetry was looked for, except any that an order of spins or orbitals brings, so the crystal may be unstable against one.", "The values with spin–orbit coupling rest on a further run, with no atom moved and the spins started along c. All the others leave it out.", "The hull is built from a list of measured and predicted phases of these elements, in the same method. Most of those were relaxed by a learned potential and then loosely by DFT, which in a few left the potential's cell as it was.", "In our tests the cohesive energies of 22 transition metals missed by 0.4 eV per atom on average, and a compound carries its elements' errors in proportion.", "The states at the Fermi level are averaged over about 0.1 eV.", "A label such as V1 counts that element's sites, in the structure's order.", "The formation energy is relative to bcc V, ferromagnetic fcc Ni and grey Sn.", "Our list of phases has no other structure of this formula, so none was compared.", "r²SCAN puts grey tin, the reference for Sn, about 0.1 eV per atom too far below white tin, the metal (against the real difference in Mehl et al., arXiv:2010.07168). So a metal's formation energy can be about 0.1 eV too high for each Sn atom, as our fit to measured intermetallics also finds, with a wide scatter. That changes its energy above the hull only where elemental Sn is a competing phase.", "r²SCAN can give a metal moments that are too large, or that the real one lacks, and can choose the wrong order."], "caution": "Some of these results are doubtful; see the notes after them.", "structure": {"cell": {"a": 4.912, "b": 4.923, "c": 9.857}, "sites": [["V", "2m", 0, 0.2633, 0], ["V", "2n", 0, 0.2462, 0.5], ["V", "2s", 0.5, 0, 0.1163], ["V", "2s", 0.5, 0, 0.3715], ["V", "4x", 0.256, 0.5, 0.2355], ["Ni", "1f", 0.5, 0.5, 0], ["Sn", "1h", 0.5, 0.5, 0.5], ["Sn", "2q", 0, 0, 0.2484]], "relaxed_in": "r²SCAN", "before_relaxation": {"source": "a guess, made by putting other elements into a known structure and scaling its cell", "space_group": "Pmmm", "cell": {"a": 4.86, "b": 4.866, "c": 9.802}, "sites": [["V", "2m", 0, 0.2578, 0], ["V", "2n", 0, 0.2439, 0.5], ["V", "2s", 0.5, 0, 0.1163], ["V", "2s", 0.5, 0, 0.369], ["V", "4x", 0.2559, 0.5, 0.2435], ["Ni", "1f", 0.5, 0.5, 0], ["Sn", "1h", 0.5, 0.5, 0.5], ["Sn", "2q", 0, 0, 0.2499]]}}, "values": {"formation_energy_eV_per_atom": -0.095, "energy_above_hull_meV_per_atom": 57, "cohesive_energy_eV_per_atom": 4.5, "band_gap_eV": 0.0, "states_at_fermi_level_per_eV_per_atom": 0.91, "unenhanced_sommerfeld_coefficient_mJ_per_K2_per_mol_of_atoms": 2.15, "density_g_per_cm3": 7.15, "volume_Å3_per_atom": 14.9, "magnetic_order": "antiferromagnetic", "kind_of_order_is_decided_in_this_method": true, "net_moment_μB_per_formula_unit": 0.0, "formation_energy_with_spin_orbit_eV_per_atom": -0.096, "band_gap_with_spin_orbit_eV": 0.0, "states_at_fermi_level_with_spin_orbit_per_eV_per_atom": 0.91, "dimensions_of_bonding": 3, "is_polar": false, "nearest_neighbours_Å": {"V–V": 2.29, "V–Ni": 2.61, "V–Sn": 2.74}, "neighbours": {"V1": "10 V at 2.33 to 3.00 Å, 2 Ni at 2.72 Å and 2 Sn at 2.77 Å", "V2": "10 V (2 at 2.42 to 2.50 and 8 at 3.02 to 3.15 Å) and 4 Sn at 2.76 Å", "V3": "10 V (2 at 2.29 to 2.52 and 8 at 2.98 to 3.00 Å), 2 Ni at 2.72 Å and 2 Sn at 2.78 Å", "V4": "10 V (2 at 2.52 to 2.53 and 8 at 3.02 to 3.05 Å) and 4 Sn (2 at 2.74 and 2 at 2.77 Å)", "V5": "10 V (2 at 2.40 to 2.51 and 8 at 2.89 to 3.15 Å), 1 Ni at 2.61 Å and 3 Sn (2 at 2.77 and 1 at 2.87 Å)", "Ni": "12 V (4 at 2.61 and 8 at 2.72 Å) [distorted icosahedron]", "Sn1": "12 V (4 at 2.76, 4 at 2.77 and 4 at 2.87 Å) [icosahedron]", "Sn2": "12 V at 2.74 to 2.78 Å [icosahedron]"}, "lowest_mixture_of_other_formulas": [{"formula": "V3Sn", "space_group": "Pm-3n", "share_of_atoms": 0.75, "formation_energy_eV_per_atom": -0.147, "structure_is_from": "the Materials Project"}, {"formula": "V3Ni", "space_group": "Pm-3n", "share_of_atoms": 0.25, "formation_energy_eV_per_atom": -0.17, "structure_is_from": "the Materials Project"}], "energy_above_that_mixture_meV_per_atom": 57}, "notes_on_the_results": {"notes": ["In its magnetic order, a distortion strains the crystal by up to 0.3% and shifts atoms by up to 0.08 Å, which is averaged out in the structure that is given."]}, "run_times": {"relaxation_and_ground_state": ["The learned potential PET-OMat, first guess at the structure, which DFT may not use (16 atoms): 14 s on 4 vCPUs (AMD EPYC).", "r²SCAN single point (16 atoms, 48 k-points, spin-polarised): 2.9 min on 4 vCPUs (Intel Xeon).", "r²SCAN relaxation, 6 runs (spin-polarised): from 57 s (16 atoms, 180 k-points, 6 steps) to 1.9 min (32 atoms, 80 k-points, 6 steps) on 16 vCPUs, summing to 8.4 min.", "r²SCAN single point (16 atoms, 180 k-points, light settings): 19 s on 4 vCPUs (AMD EPYC).", "r²SCAN single point, 88 runs (spin-polarised): from 9 s (16 atoms, 180 k-points, light settings) to 4.2 min (32 atoms, 192 k-points) on 16 vCPUs, summing to 83 min.", "r²SCAN single point with band energies, 2 runs (16 atoms, 384 k-points, spin-polarised): 2.4 min (bands at 250 k-points) and 3.5 min (bands at 249 k-points) on 16 vCPUs.", "r²SCAN single point with density of states (16 atoms, 72 k-points, 576-point k-mesh for the density of states, spin-polarised): 1.8 min on 16 vCPUs (Intel Xeon).", "r²SCAN+SOC single point with density of states (16 atoms, 72 k-points, 576-point k-mesh for the density of states): 6.0 min on 16 vCPUs (Intel Xeon).", "Together these used 28 vCPU-hours."]}}